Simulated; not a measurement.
{"formula": "MgMnCu4Ga2", "space_group": "P4/mmm", "property": "orbital make-up of the electronic states", "method": {"name": "r²SCAN, with Löwdin's projections of the states", "program": "our DFT code", "known_error": "In our tests on 61 crystals, our DFT code and VASP agreed within 0.05 eV on a centre and 1 point on a share nine times in ten, but another choice of orbitals often changes a share by 10 to 60% of itself, and typically moves a centre by 0.1 eV, or by 0.3 for an early metal's d and 0.7 for a metal's p."}, "notes": ["Our DFT code projects the states on free atoms' orbitals, made orthogonal by Löwdin's method, and our own script averages over energy, so counts and shares are approximate.", "A shell's centre is the mean energy of the middle 80% of its filled states, over all its element's atoms, and its marks are the means around their 10% and 90% points. Its count includes its share of the bonds, so a formally empty shell has one too.", "Energies are from the Fermi level, and states are counted down to −12 eV, or −17 for Ga 4s and Ga 4p. A shell may have gaps between its marks, so its centre is a mean and needn't be a level. Weight in a distant band can pull a mark far out, and the centre too.", "Densities of states are of both spins, and are converged to about 5%, except beside narrow peaks and in dips. Those at the Fermi level are averaged over about 0.1 eV, so beside a steep edge they take in its tail.", "The rest of the states lies in shells that aren't named, such as most elements' outer s, or in no orbital, as between the atoms. Most metals' empty p shells aren't projected on, so their neighbours' counts and shares take in part of that weight.", "The remaining notes are on the crystal's structure and ground state.", "r²SCAN can give a metal moments that are too large, or that the real one lacks, and can choose the wrong order."], "structure": {"cell": {"a": 4.261, "c": 5.894}, "sites": [["Mg", "1a", 0, 0, 0], ["Mn", "1d", 0.5, 0.5, 0.5], ["Cu", "4i", 0, 0.5, 0.2595], ["Ga", "1b", 0, 0, 0.5], ["Ga", "1c", 0.5, 0.5, 0]], "relaxed_in": "r²SCAN", "starting_structure": "a calculated one from the Open Quantum Materials Database"}, "values": {"filled_shells": {"Mn 3d": {"electrons_per_atom": 5.6, "centre_eV": -3.23, "lower_mark_eV": -5.0, "upper_mark_eV": -1.3}, "Cu 3d": {"electrons_per_atom": 9.7, "centre_eV": -3.63, "lower_mark_eV": -4.6, "upper_mark_eV": -2.6}, "Ga 4s": {"electrons_per_atom": 1.4, "centre_eV": -7.26, "lower_mark_eV": -9.6, "upper_mark_eV": -1.9}, "Ga 4p": {"electrons_per_atom": 3.2, "centre_eV": -3.61, "lower_mark_eV": -6.7, "upper_mark_eV": -0.7}}, "states_at_the_fermi_level_per_eV_per_atom": 0.25, "mean_states_per_eV_per_atom_in_ranges_from_the_fermi_level": {"−1.5 to 0 eV": 0.33, "−0.3 to 0 eV": 0.27, "0 to 0.3 eV": 0.25, "0 to 1.5 eV": 0.27}, "shares_at_the_fermi_level_percent": {"Ga 4p": 35, "Mn 3d": 20, "Cu 3d": 15, "Ga 4s": 5, "the rest": 25}, "states_at_the_fermi_level_per_eV_per_atom_of_its_element": {"Mn 3d": 0.39, "Cu 3d": 0.073, "Ga 4s": 0.05, "Ga 4p": 0.35}}, "ground_state": {"method": "r²SCAN", "program": "our DFT code", "energy_above_hull_meV_per_atom": 56, "magnetic_order": "ferromagnetic"}, "notes_on_the_results": {"notes": ["Within 1.5 eV of the Fermi level the density of states, per eV and atom and averaged over about 0.1 eV, is highest (0.40) at the upper end of that range. Within 1.5 eV of the Fermi level it is lowest (0.22) at +0.80 eV."]}, "run_times": {"this_property": ["Our DFT code, r²SCAN single point with density of states (8 atoms, 384 k-points, 2,816-point k-mesh for the density of states, spin-polarised): 24 s on 16 vCPUs (AMD EPYC)."]}}